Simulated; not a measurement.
{"formula": "K3AgSe2", "space_group": "R-3c", "property": "refractive index and optical absorption", "method": {"name": "r²SCAN+rVV10 by independent particles, moved to HSE06's gap, without excitons, local fields, phonons or spin–orbit coupling", "program": "dft", "known_error": "In our tests on 54 crystals with direct gaps over 1.2 eV, it missed the refractive index measured below the gap by 3% on average, while Abbe numbers were about a quarter too high, and absorption near the edge was often only half the measured."}, "notes": ["The onsets share the error of HSE06's gap. In our tests on 80 compounds of Cu or Ag, HSE06 missed the measured gap by 0.35 eV on average, and was usually too narrow.", "The remaining notes are on the crystal's structure and ground state.", "r²SCAN+rVV10 puts Cu's and Ag's filled d levels too high, so such a compound's gap is typically 0.6 to 1.1 eV too narrow, and can close."], "caution": "Some of these results are doubtful; see the notes after them.", "structure": {"cell": {"a": 8.773, "c": 18.545}, "sites": [["K", "18e", 0.2819, 0, 0.25], ["Ag", "6b", 0, 0, 0], ["Se", "12c", 0, 0, 0.1321]], "relaxed_in": "r²SCAN+rVV10", "starting_structure": "a calculated one, made by putting other elements into a structure from the Materials Project or the Crystallography Open Database and relaxing it with the learned potential PET-OMat"}, "values": {"refractive_index_at_long_wavelengths": 1.94, "electronic_permittivity": 3.75, "refractive_index_at_589_nm": 2.04, "refractive_index_at_589_nm_by_polarisation": {"across c": 1.93, "along c": 2.23}, "birefringence_at_long_wavelengths": 0.248, "birefringence_at_589_nm": 0.301, "abbe_number": 12, "onset_of_direct_absorption_at_1_per_μm_eV": 3.52, "onset_above_band_gap_eV": 0.54, "onset_of_direct_absorption_at_10_per_μm_eV": 4.0, "direct_absorption_at_589_nm_per_μm": 0, "efficiency_of_an_ideal_solar_cell_0.5_μm_thick_by_direct_absorption_percent": 1.2}, "ground_state": {"method": "r²SCAN+rVV10", "program": "dft", "energy_above_hull_meV_per_atom": 7, "magnetic_order": "none"}, "notes_on_the_results": {"notes": ["Every transition is moved up by 0.59 eV, which makes the least direct gap 3.15 eV, as in HSE06. The band gap in HSE06 is 2.97 eV, and without phonons nothing is absorbed between the two.", "The transition across r²SCAN+rVV10's least direct gap, at Γ, is forbidden or nearly so: its Kane energy 2|p|²/m is under 0.01 eV. The first transition at that point whose mean Kane energy is 1 eV or more lies 0.35 eV higher.", "Direct absorption that is under 1 per μm, but can still matter in a thick piece, begins at the least direct gap of 3.15 eV.", "Some polarisation reaches 1 per μm at 3.50 eV, and at 3.73 eV all of them do, a spread of 0.23 eV. By axis, it is first reached at 3.50 eV across c and 3.73 eV along c.", "Up to 10 eV, the mean ε₂, smoothed by 0.1 eV, has peaks of 6.6 at 4.6 eV, 5.4 at 6.0 eV and 2.5 at 7.9 eV.", "Sunlight (AM1.5G) offers 2.0 mA/cm² above the band gap of 2.97 eV, of which a film 500 nm thick on a mirror, with no reflection at its front, absorbs 0.5 by direct transitions. With only the radiative loss of a perfect absorber with that gap, a film's efficiency would be 1.2%.", "Spin–orbit coupling, which is left out, narrows the band gap by 0.06 eV, and may move the onsets by as much."]}, "run_times": {"this_property": ["HSE06 single point with band energies (12 atoms, 3×3×3 k-mesh, bands at 3 k-points): 30 s on 16 vCPUs (AMD EPYC).", "r²SCAN+rVV10 single point with independent-particle optics (12 atoms, 50 k-points, 149 bands, k·p interpolation between the k-points): 39 s on 4 vCPUs (AMD EPYC).", "r²SCAN+rVV10 single point with independent-particle optics (12 atoms, 50 k-points, 1 k-point for the optics, 29 empty bands): 33 s on 4 vCPUs (Intel Xeon).", "Together these used 13 vCPU-minutes."]}}